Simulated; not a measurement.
{"formula": "(NH4)2C4N12", "space_group": "C2/m", "property": "effective masses", "method": {"name": "r²SCAN+rVV10 without spin–orbit coupling or phonons, as the bare bands' conductivity masses, averaged over each edge's carriers at 300 K", "program": "The DFT code and BoltzTraP2 26.3.1"}, "notes": ["A carrier's mass is the harmonic mean over directions.", "The distance to the next band is the least at one k-point, among the states within 0.1 eV of the edge.", "A density-of-states mass gives the effective density of states at 300 K, and can lie under the conductivity mass where a band isn't parabolic.", "Values are capped at 50 mₑ. A heavier mass is only rough, and the interpolation's noise can make it far too light.", "Coordinates of k are in the reciprocal axes of the conventional cell."], "caution": "Some of these results are doubtful; see the notes after them.", "structure": {"cell": {"a": 9.665, "b": 11.47, "c": 5.901, "beta": 130.32}, "sites": [["C", "4i", 0.0958, 0, 0.4223], ["C", "4i", 0.2012, 0, 0.3268], ["H", "8j", 0.0418, 0.3471, 0.909], ["H", "8j", 0.1064, 0.2422, 0.1574], ["N", "4g", 0, 0.2959, 0], ["N", "8j", 0.0491, 0.1041, 0.4599], ["N", "8j", 0.1641, 0.4424, 0.8245], ["N", "8j", 0.248, 0.4033, 0.7299]], "relaxed_in": "r²SCAN+rVV10", "starting_structure": "a calculated one from the Materials Cloud three-dimensional crystals database, as copied in the data set Massive Atomic Diversity"}, "values": {"electron_mass_mₑ": "over 50", "electron_masses_by_direction_mₑ": {"normal to the bc plane": 30, "along c": "over 50", "along b": "over 50"}, "electron_density_of_states_mass_mₑ": 20, "effective_density_of_conduction_states_at_300_K_per_cm3": 2.3e+21, "conduction_bottom_at": "zone-boundary point k = (0, 1, 0)", "distance_to_the_next_conduction_band_eV": 0.56, "hole_mass_mₑ": 28, "hole_masses_by_direction_mₑ": {"along b": 21, "at 3° from [10−1]": 21, "at 21° from the normal to the ab plane": "over 50"}, "hole_density_of_states_mass_mₑ": 15, "effective_density_of_valence_states_at_300_K_per_cm3": 1.5e+21, "valence_top_at": "zone-boundary point k = (0, 0, 0.5)", "distance_to_the_next_valence_band_eV": 0.74}, "ground_state": {"method": "r²SCAN+rVV10", "program": "dft", "energy_above_hull_meV_per_atom": 277, "magnetic_order": "none"}, "notes_on_the_results": {"notes": ["Electrons, whose edge lies at the zone-boundary point k = (0, 1, 0): 30.1 mₑ normal to the bc plane, 180 along c and 180 along b, with a harmonic mean of 68. Their density-of-states mass, with all bands and valleys, is 20.4 mₑ. At the edge's own wavevector, the next band lies 0.66 eV higher. Among the states within 0.1 eV of the edge, that vertical distance falls to about 0.56 eV.", "Holes, whose edge lies at the zone-boundary point k = (0, 0, 0.5): 20.6 mₑ along b, 20.9 at 3° from [10−1] and 91 at 21° from the normal to the ab plane, with a harmonic mean of 27.9. Their density-of-states mass, with all bands and valleys, is 15.4 mₑ. At the edge's own wavevector, the next band lies 0.87 eV lower. Among the states within 0.1 eV of the edge, that vertical distance falls to about 0.74 eV.", "The gap of these bands, 1.81 eV, is well under HSE06's with spin–orbit coupling, 3.21, so their edges may be other states than the real ones, or have other shapes.", "The remaining notes are on the crystal's structure and ground state.", "In our tests on crystals of molecules, so narrow a gap in r²SCAN+rVV10 was typically 25 to 40% narrower than HSE06's, which may itself be too narrow."], "on_the_method": {"known_error": "We have no test on crystals of molecules or on bands as narrow as its electrons' and holes', whose masses depend strongly on the functional, and whose real carriers often hop as small polarons."}}, "run_times": {"this_property": ["r²SCAN+rVV10 single point with band energies, 4 runs (26 atoms, 36 k-points): from 6 s (bands at 40 k-points) to 28 s (bands at 320 k-points) on 16 vCPUs (Intel Xeon), summing to 52 s.", "BoltzTraP2, band interpolation and Boltzmann transport (26 atoms, 2 bands, 72 irreducible k-points): 2 s on 4 vCPUs (Intel Xeon).", "Together these used 14 vCPU-minutes."]}}